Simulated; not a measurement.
{"formula": "Nb2VIr", "space_group": "P4_2/mmc", "property": "electric field gradients and quadrupole couplings", "method": {"name": "r²SCAN", "program": "dft", "known_error": "These runs use the DFT code's usual PAW data, as the ground state did."}, "notes": ["The gradients are for atoms at rest. Vzz is the tensor's principal value of largest size. A coupling is the size of eQVzz/h, for the isotope's tabulated quadrupole moment Q (Stone, IAEA, INDC(NDS)-0833, 2021).", "Spin–orbit coupling is left out, which can move the gradients at and beside Ir. In our tests it moved some heavy elements' by next to nothing, and Bi's in Bi₂Se₃ by over half.", "The gradients are those of the magnetic state, whose order, uneven filling of the orbitals or slight distortion can give a site a gradient or an asymmetry that the structure's symmetry forbids. Where it makes a site's atoms differ, the largest is given. An NQR line leaves out the hyperfine field of that order, which would split it."], "caution": "Some of these results are doubtful; see the notes after them.", "structure": {"cell": {"a": 5.054, "c": 5.012}, "sites": [["Nb", "4j", 0.2522, 0, 0], ["V", "2f", 0.5, 0.5, 0.25], ["Ir", "2c", 0, 0.5, 0]], "relaxed_in": "r²SCAN", "starting_structure": "a calculated one from the Open Quantum Materials Database"}, "values": {"sites": {"Nb": {"Vzz_1e21_V_per_m2": 11.4, "asymmetry": 0.21, "isotope": "93Nb", "quadrupole_coupling_size_MHz": 87.9, "highest_NQR_line_MHz": 14.6}, "V": {"Vzz_1e21_V_per_m2": -1.09, "asymmetry": 0.0, "isotope": "51V", "quadrupole_coupling_size_MHz": 1.37, "highest_NQR_line_MHz": 0.294}, "Ir": {"Vzz_1e21_V_per_m2": -3.65, "asymmetry": 0.21, "Vzz_axis": "at right angles to c", "isotope": "191Ir", "quadrupole_coupling_size_MHz": 71.9, "highest_NQR_line_MHz": 36.2}}}, "ground_state": {"method": "r²SCAN", "program": "dft", "energy_above_hull_meV_per_atom": 76, "magnetic_order": "antiferromagnetic", "kind_of_order_is_decided_in_this_method": false}, "notes_on_the_results": {"notes": ["By Löwdin's projections in the DFT code, Ir's d orbitals hold 7.83 electrons, and dxy + dx²−y² − (dxz + dyz)/2 − dz² is −0.03, with z along the axis of Vzz. These counts move charge from anions to cations, so they compare only between sites with like neighbours, and to about 0.03 electron. A positive imbalance makes Vzz more positive, but uneven p orbitals, which aren't counted, often outweigh it.", "The gradient at Ir is less sure than the known error says.", "At Nb and V, a coarser mesh of k-points may change the gradient by up to a quarter, or by 0.04 × 10²¹ V/m² where it is small.", "The remaining notes are on the crystal's structure and ground state.", "The magnetic order is undecided, since the lowest states are too close to rank with confidence. Only some starts reach its moments, and DFT often gives such a metal moments that the real one lacks, so this one's may not be real."]}, "run_times": {"this_property": ["r²SCAN single point with electric field gradients (8 atoms, 3,136 k-points, spin-polarised): 2.9 min on 16 vCPUs (Intel Xeon).", "r²SCAN single point with electric field gradients on a coarser k-mesh as a check (8 atoms, 1,458 k-points, spin-polarised): 5.9 min on 4 vCPUs (Intel Xeon).", "r²SCAN single point (8 atoms, 686 k-points, spin-polarised): 3.9 min on 4 vCPUs (Intel Xeon).", "Together these used 85 vCPU-minutes."]}}